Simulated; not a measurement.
{"formula": "SrPbHg2F8", "space_group": "I-4m2", "property": "refractive index and optical absorption", "method": {"name": "r²SCAN by independent particles, moved to HSE06's gap, without excitons, local fields, phonons or spin–orbit coupling", "program": "dft", "known_error": "In our tests on 54 crystals with direct gaps over 1.2 eV, it missed the refractive index measured below the gap by 3% on average, while Abbe numbers were about a quarter too high, and absorption near the edge was often only half the measured."}, "notes": ["If p, d or f levels of Pb and Hg form a band edge, spin–orbit coupling mixes them, which can brighten a weak or forbidden transition, though not one that parity forbids.", "The onsets share the error of HSE06's gap. In our tests on 150 semiconductors to which it gave 1 to 4 eV, HSE06 missed the measured gap by 0.3 eV on average, and was up to about 1 eV too narrow in ionic ones.", "In our tests on five halides of Tl or Pb, HSE06's gap with the coupling was 0.4 to 1.0 eV narrower than the measured one.", "Coordinates of k are in the reciprocal axes of the conventional cell.", "The remaining notes are on the crystal's structure and ground state.", "Without spin–orbit coupling, the gap in r²SCAN of a halide of Tl or Pb is typically about 10% too narrow."], "values": {"refractive_index_at_long_wavelengths": 1.73, "electronic_permittivity": 2.99, "refractive_index_at_589_nm": 1.77, "refractive_index_at_589_nm_by_polarisation": {"across c": 1.77, "along c": 1.76}, "birefringence_at_long_wavelengths": 0.001, "birefringence_at_589_nm": 0.002, "abbe_number": 28, "onset_of_direct_absorption_at_1_per_μm_eV": 4.41, "onset_above_band_gap_eV": 0.69, "onset_of_direct_absorption_at_10_per_μm_eV": 4.41, "direct_absorption_at_589_nm_per_μm": 0, "efficiency_of_an_ideal_solar_cell_0.5_μm_thick_by_direct_absorption_percent": 0.0}, "structure": {"cell": {"a": 5.707, "c": 11.354}, "sites": [["Sr", "2a", 0, 0, 0], ["Pb", "2c", 0, 0.5, 0.25], ["Hg", "2b", 0, 0, 0.5], ["Hg", "2d", 0, 0.5, 0.75], ["F", "16j", 0.2387, 0.252, 0.624]], "relaxed_in": "r²SCAN", "starting_structure": "a calculated one from the Alexandria database"}, "ground_state": {"method": "r²SCAN", "program": "dft", "energy_above_hull_meV_per_atom": 5, "magnetic_order": "none"}, "notes_on_the_results": {"notes": ["Every transition is moved up by 1.02 eV, which makes the least direct gap 4.41 eV, as in HSE06. The band gap in HSE06 is 3.72 eV, and without phonons nothing is absorbed between the two.", "The transition across r²SCAN's least direct gap, at a point near k = (0.39, 0.11, 0), is weak: its Kane energy 2|p|²/m is 0.69 eV, as a mean over polarisations (1.0 across c and 0.00 along c). No transition at that point up to 3.0 eV higher has a mean Kane energy of 1 eV. But absorption is strong just above that gap, so the transition across the least direct gap doesn't describe the edge.", "Up to 11 eV, the mean ε₂, smoothed by 0.1 eV, has peaks of 3.1 at 4.5 eV, 1.9 at 6.5 eV, 3.1 at 7.9 eV and 1.8 at 10.0 eV."]}, "run_times": {"this_property": ["HSE06 single point with band energies (12 atoms, 75 k-points, bands at 5 k-points): 35 s on 16 vCPUs (Intel Xeon).", "r²SCAN single point with independent-particle optics (12 atoms, 5×5×5 k-mesh, 104 bands, k·p interpolation between the k-points): 50 s on 4 vCPUs (Intel Xeon).", "r²SCAN single point with independent-particle optics (12 atoms, 5×5×5 k-mesh, 1 k-point for the optics, 26 empty bands): 23 s on 4 vCPUs (Intel Xeon).", "Together these used 14 vCPU-minutes."]}}